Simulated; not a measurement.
{"title": "O in place of N, by its depth in GaN(11-20)", "sort": "surface segregation", "process": "epitaxy on GaN from the vapour, or its doping, pretreatment or contamination", "equation": "O (deep) + N (shallow) → O (shallow) + N (deep)", "surface": "GaN(11-20): the unreconstructed a-plane. It is clean.", "series": [{"series": "surface segregation, as the face changes (dopant: O; its sublattice: anion sites; crystal: GaN; cover: none)", "what_changes": "the face", "here": "(11-20)"}, {"series": "surface segregation, as the dopant changes (its sublattice: anion sites; crystal: GaN; face: (11-20); cover: none)", "what_changes": "the dopant", "here": "O"}, {"series": "surface segregation, as the crystal changes (dopant: O; its sublattice: anion sites; face: (11-20); cover: none)", "what_changes": "the crystal", "here": "GaN"}], "method": {"slab": "The slab has 8 atomic layers, and was built at the bulk's r²SCAN+rVV10 lattice constants. Its lowest layer is held, as is the underside's ending of H. The top's reconstruction and cover were chosen, and weren't tested against others. The dopant was relaxed from the lattice's sites, and from those with four neighbours in the lattice also with one bond stretched. No other form, such as an interstitial, was searched for. For this record DFT relaxed all but the 32 held atoms of the slab's 144 (Ga₆₄N₆₃H₁₆O), in a periodic cell of 11.01 by 10.35 Å at 90° (1.14 nm²) that is 25 Å high.", "dft": "Plane-wave PAW DFT in our DFT code, with a cutoff of 540 eV (around which the plane waves fade out), a 2×2 mesh of k-points shifted from Γ by 0.5 and 0.5 of a step, Gaussian smearing of 0.02 eV and a dipole correction. Structures were converged on r²SCAN+rVV10's own forces, to 0.03 eV/Å unless a doubt says otherwise, by our optimiser, in which a learned potential only chooses the next point. Each energy is then a single point with a search for lower electronic states, magnetic ones included. The values in HSE06-D3(BJ), rev-vdW-DF2, RPBE and ωB97M-V are such single points on r²SCAN+rVV10's structures, and not those methods' own minima or saddles. RPBE has no dispersion term, so can put a state that dispersion binds, as it does a large adsorbed molecule, far too high. The values on a finer k-mesh are single points on the same structures.", "search": "Each slab was relaxed by DFT from the built lattice, with no search for rebuilt forms, so a lower form may exist."}, "known_errors": ["This sort of step missed our check against measurements. Against 6 measured segregation enthalpies on Si(001) and Ge(001), r²SCAN+rVV10 was off by 0.29 eV on average (53% of their mean size), and too low in 4. On the same structures the error was 0.30 eV (53%) in HSE06-D3(BJ), 0.26 eV (47%) in rev-vdW-DF2, 0.28 eV (51%) in RPBE. Of 9 differences over 0.3 eV between those cases, r²SCAN+rVV10 had the right sign in 8, and was off by 0.39 eV (72%) on average. The references are all one laboratory's, from growth that may not have reached equilibrium, and no compound was checked.", "On our structures, mostly of non-metals, VASP's single points repeated 133 of r²SCAN+rVV10's barriers to 0.008 eV on average (1% of their mean size), and 159 reaction energies to 0.012 eV (1%). A finer k-mesh moved such values by under 0.01 eV on average (under 1%), and by 0.17 eV at most.", "Segregation energies can depend more on the k-mesh than that average, where the dopant gives a carrier. A dopant can also give its carrier to the surface's own states, and its energy then needn't have levelled off by the deep reference's layer.", "Energies are electronic ones, extrapolated to no smearing, with no zero-point, thermal or entropy terms and no spin–orbit coupling. They hold for this slab and coverage, and the slab's size wasn't varied for this case."], "doubts": ["Some of these results are doubtful; see the notes after them."], "values": [{"quantity": "segregation energy to the top atomic layer", "definition": "The neutral slab's energy with the O atom there, less that with it in the fifth atomic layer, so it's negative where the shallower site is favoured. There is one O atom to 114 Å² of the face, so neither state is the dilute bulk's. A state whose carrier was spread out was also relaxed from the structure and moments of one in which it's trapped.", "eV": {"r²SCAN+rVV10": -1.41, "HSE06-D3(BJ)": -1.62, "rev-vdW-DF2": -1.09, "RPBE": -1.05, "r²SCAN+rVV10 on a finer k-mesh": -1.27}, "agreement": "The slab's 3 methods with dispersion agree on the sign, and span 0.53 eV, or 38% of r²SCAN+rVV10's value. RPBE, without dispersion, has the same sign as r²SCAN+rVV10."}, {"quantity": "segregation energy to the second atomic layer", "definition": "As for the value before, at this site.", "eV": {"r²SCAN+rVV10": -0.8, "HSE06-D3(BJ)": -0.97, "rev-vdW-DF2": -0.56, "RPBE": -0.6, "r²SCAN+rVV10 on a finer k-mesh": -0.66}, "agreement": "The slab's 3 methods with dispersion agree on the sign, and span 0.41 eV, or 51% of r²SCAN+rVV10's value. RPBE, without dispersion, has the same sign as r²SCAN+rVV10."}, {"quantity": "segregation energy to the third atomic layer", "definition": "As for the value before, at this site.", "eV": {"r²SCAN+rVV10": -0.35, "HSE06-D3(BJ)": -0.45, "rev-vdW-DF2": -0.16, "RPBE": -0.17, "r²SCAN+rVV10 on a finer k-mesh": -0.22}, "agreement": "The slab's 3 methods with dispersion agree on the sign, and span 0.29 eV, or 83% of r²SCAN+rVV10's value. RPBE, without dispersion, has the same sign as r²SCAN+rVV10."}, {"quantity": "segregation energy to the fourth atomic layer", "definition": "As for the value before, at this site.", "eV": {"r²SCAN+rVV10": -0.17, "HSE06-D3(BJ)": -0.25, "rev-vdW-DF2": 0.0, "RPBE": -0.02, "r²SCAN+rVV10 on a finer k-mesh": -0.03}, "agreement": "The slab's 3 methods with dispersion span 0.25 eV, or 147% of r²SCAN+rVV10's value."}], "notes": ["HSE06-D3(BJ)'s values are less sure, since the program warned of the state “O in the fifth atomic layer” (gap may close)."], "states": {"about": "All of these are r²SCAN+rVV10's, unless a key names another method. An atom's number is its place in the cell, and a bonded neighbour is any atom within about 1.3 times the sum of the covalent radii, which at a saddle can be a mere contact. Atoms' moments are Hirshfeld's. A slab's gap and edges are those of the whole thin slab at its k-points, surface states and underside included, so they aren't the material's own. Those points omit Γ, so they can overstate even the slab's gap, and serve only to compare states. The dipole is the whole cell's, and is positive where its positive end is on top.", "each": [{"state": "O in the top atomic layer", "formula": "Ga₆₄N₆₃H₁₆O", "forms_relaxed_by_dft": 1, "bonded_neighbours_Å": {"O7": "Ga10 1.83, Ga25 1.90, Ga5 1.98"}, "bader_charges_e": {"O7": -1.32}, "moments_muB": {"cell": 1.0, "Ga5": 0.6}, "gap_eV": {"r²SCAN+rVV10": 1.18, "HSE06-D3(BJ)": 1.68}, "band_edges_from_the_vacuum_eV": {"r²SCAN+rVV10": {"highest_filled": -4.56, "lowest_empty": -3.39}, "HSE06-D3(BJ)": {"highest_filled": -4.68, "lowest_empty": -3.0}}, "dipole_e_Å": -0.01, "positions_Å": "Ga5 4.57 2.58 18.56; O7 4.65 4.53 18.25; Ga10 6.30 5.32 18.14; Ga25 3.64 5.20 16.79"}, {"state": "O in the second atomic layer", "formula": "Ga₆₄N₆₃H₁₆O", "forms_relaxed_by_dft": 2, "bonded_neighbours_Å": {"O24": "Ga26 1.92, Ga42 1.94, Ga22 1.95"}, "bader_charges_e": {"O24": -1.35}, "moments_muB": {"cell": 1.0, "Ga10": 0.59}, "gap_eV": {"r²SCAN+rVV10": 1.26, "HSE06-D3(BJ)": 1.78}, "band_edges_from_the_vacuum_eV": {"r²SCAN+rVV10": {"highest_filled": -4.7, "lowest_empty": -3.44}, "HSE06-D3(BJ)": {"highest_filled": -4.84, "lowest_empty": -3.06}}, "dipole_e_Å": -0.07, "positions_Å": "Ga22 7.35 2.57 16.86; O24 7.40 4.51 16.70; Ga26 9.18 5.19 16.86; Ga42 6.39 5.21 15.20"}, {"state": "O in the third atomic layer", "formula": "Ga₆₄N₆₃H₁₆O", "forms_relaxed_by_dft": 3, "bonded_neighbours_Å": {"O39": "Ga57 1.97, Ga37 2.01, Ga42 2.02, Ga25 2.15"}, "bader_charges_e": {"O39": -1.35}, "moments_muB": {"cell": 1.0, "Ga10": 0.53}, "gap_eV": {"r²SCAN+rVV10": 0.62, "HSE06-D3(BJ)": 1.0}, "band_edges_from_the_vacuum_eV": {"r²SCAN+rVV10": {"highest_filled": -4.15, "lowest_empty": -3.53}, "HSE06-D3(BJ)": {"highest_filled": -4.15, "lowest_empty": -3.15}}, "dipole_e_Å": -0.25, "positions_Å": "Ga25 3.64 5.23 17.01; Ga37 4.59 2.54 15.23; O39 4.58 4.55 15.20; Ga42 6.49 5.21 15.27; Ga57 3.64 5.21 13.60"}, {"state": "O in the fourth atomic layer", "formula": "Ga₆₄N₆₃H₁₆O", "forms_relaxed_by_dft": 2, "bonded_neighbours_Å": {"O56": "Ga74 1.99, Ga58 2.01, Ga54 2.02, Ga42 2.11"}, "bader_charges_e": {"O56": -1.35}, "moments_muB": {"cell": 1.0, "Ga10": 0.5}, "gap_eV": {"r²SCAN+rVV10": 0.58, "HSE06-D3(BJ)": 0.92}, "band_edges_from_the_vacuum_eV": {"r²SCAN+rVV10": {"highest_filled": -4.16, "lowest_empty": -3.59}, "HSE06-D3(BJ)": {"highest_filled": -4.14, "lowest_empty": -3.22}}, "dipole_e_Å": -0.38, "positions_Å": "Ga42 6.37 5.22 15.36; Ga54 7.33 2.54 13.66; O56 7.34 4.55 13.61; Ga58 9.23 5.21 13.66; Ga74 6.38 5.22 12.00"}, {"state": "O in the fifth atomic layer", "formula": "Ga₆₄N₆₃H₁₆O", "forms_relaxed_by_dft": 3, "bonded_neighbours_Å": {"O71": "Ga89 2.00, Ga74 2.02, Ga69 2.03, Ga57 2.04"}, "bader_charges_e": {"O71": -1.35}, "moments_muB": {"cell": 0.98}, "gap_eV": {"r²SCAN+rVV10": 0.07, "HSE06-D3(BJ)": 0.17}, "band_edges_from_the_vacuum_eV": {"HSE06-D3(BJ)": {"highest_filled": -3.23, "lowest_empty": -3.06}}, "dipole_e_Å": -0.32, "positions_Å": "Ga57 3.63 5.22 13.73; Ga69 4.59 2.53 12.06; O71 4.58 4.56 12.05; Ga74 6.49 5.22 12.06; Ga89 3.62 5.22 10.42"}]}, "notes_on_the_results": {"doubts": ["In the deep reference the dopant's carrier is spread out, while with the dopant in some shallower sites it's trapped on one other atom. Those values include that trapping, which a hybrid tends to favour.", "In the state “O in the second atomic layer”, Ga10–O24 has opened to 2.53 Å, so the dopant doesn't have all of that site's bonds."]}, "run_times": ["r²SCAN+rVV10 relaxation in our DFT code, with the learned potential PET-MAD choosing the steps, 11 runs (144 atoms): 448 to 1,917 s each on 16 vCPUs (AMD EPYC, AMD EPYC 9755, Intel Xeon, Intel Xeon 6975P-C).", "r²SCAN+rVV10 single point in our DFT code, with a search for lower electronic states, 11 runs (144 atoms): 235 to 1,479 s each on 16 vCPUs (AMD EPYC, AMD EPYC 9755, Intel Xeon, Intel Xeon 6975P-C, Intel Xeon Platinum 8175M).", "rev-vdW-DF2 single point in our DFT code, with a search for lower electronic states, 5 runs (144 atoms): 160 to 864 s each on 16 vCPUs (AMD EPYC, Intel Xeon).", "RPBE single point in our DFT code, with a search for lower electronic states, 5 runs (144 atoms): 159 to 540 s each on 16 vCPUs (AMD EPYC, AMD EPYC 9755, Intel Xeon).", "HSE06-D3(BJ) single point in our DFT code, with a search for lower electronic states, 5 runs (144 atoms): 571 to 1,217 s each on 32 vCPUs (AMD EPYC 9755, Intel Xeon).", "r²SCAN+rVV10 single point in our DFT code, with a search for lower electronic states, 5 runs (144 atoms): 376 to 530 s each on 60 vCPUs (AMD EPYC).", "ωB97M-V single point in our DFT code, with a search for lower electronic states (144 atoms): 2,385 s on 32 vCPUs (Intel Xeon)."]}